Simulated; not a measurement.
{"formula": "CuGe2As3", "space_group": "Cc", "property": "orbital make-up of the electronic states", "method": {"name": "r²SCAN, with Löwdin's projections of the states", "program": "our DFT code", "known_error": "In our tests on 61 crystals, our DFT code and VASP agreed within 0.05 eV on a centre and 1 point on a share nine times in ten, but another choice of orbitals often changes a share by 10 to 60% of itself, and typically moves a centre by 0.1 eV, or by 0.3 for an early metal's d and 0.7 for a metal's p."}, "notes": ["Our DFT code projects the states on free atoms' orbitals, made orthogonal by Löwdin's method, and our own script averages over energy, so counts and shares are approximate.", "A shell's centre is the mean energy of the middle 80% of its filled states, over all its element's atoms, and its marks are the means around their 10% and 90% points. Its count includes its share of the bonds, so a formally empty shell has one too.", "Energies are from the Fermi level, and states are counted down to −12 eV, or −17 for Ge 4s, Ge 4p, As 4s and As 4p. A shell may have gaps between its marks, so its centre is a mean and needn't be a level. Weight in a distant band can pull a mark far out, and the centre too.", "Densities of states are of both spins, and are converged to about 5%, except beside narrow peaks and in dips. Those at the Fermi level are averaged over about 0.1 eV, so beside a steep edge they take in its tail.", "The rest of the states lies in shells that aren't named, such as most elements' outer s, or in no orbital, as between the atoms. Most metals' empty p shells aren't projected on, so their neighbours' counts and shares take in part of that weight."], "values": {"filled_shells": {"Cu 3d": {"electrons_per_atom": 9.7, "centre_eV": -3.1, "lower_mark_eV": -4.2, "upper_mark_eV": -1.7}, "Ge 4s": {"electrons_per_atom": 1.4, "centre_eV": -9.87, "lower_mark_eV": -13.7, "upper_mark_eV": -5.4}, "Ge 4p": {"electrons_per_atom": 2.4, "centre_eV": null, "lower_mark_eV": null, "upper_mark_eV": -2.0}, "As 4s": {"electrons_per_atom": 1.6, "centre_eV": -11.69, "lower_mark_eV": -13.7, "upper_mark_eV": -5.5}, "As 4p": {"electrons_per_atom": 3.6, "centre_eV": -3.96, "lower_mark_eV": -7.8, "upper_mark_eV": -1.2}}, "states_at_the_fermi_level_per_eV_per_atom": 0.028, "mean_states_per_eV_per_atom_in_ranges_from_the_fermi_level": {"−1.5 to 0 eV": 0.3, "−0.3 to 0 eV": 0.059, "0 to 0.3 eV": 0.029, "0 to 1.5 eV": 0.35}, "shares_at_the_fermi_level_percent": {"As 4p": 57, "Cu 3d": 14, "Ge 4p": 11, "Ge 4s": 8, "As 4s": 6, "the rest": 5}, "states_at_the_fermi_level_per_eV_per_atom_of_its_element": {"Cu 3d": 0.024, "Ge 4s": 0.007, "Ge 4p": 0.009, "As 4s": 0.003, "As 4p": 0.032}}, "structure": {"cell": {"a": 6.841, "b": 11.891, "c": 6.861, "beta": 109.19}, "sites": [["Cu", "4a", 0, 0.0835, 0], ["Ge", "4a", 0.0003, 0.2486, 0.509], ["Ge", "4a", 0.0206, 0.4179, 0.0104], ["As", "4a", 0.3654, 0.0818, 0.128], ["As", "4a", 0.3848, 0.254, 0.6248], ["As", "4a", 0.3942, 0.4224, 0.1394]], "relaxed_in": "r²SCAN", "starting_structure": "a calculated one from the Alexandria database"}, "ground_state": {"method": "r²SCAN", "program": "our DFT code", "energy_above_hull_meV_per_atom": 0, "magnetic_order": "none"}, "notes_on_the_results": {"notes": ["Part of Ge 4p lies far down, among the s bands, which pull its lower mark down to −12.3 eV, and can pull its centre too, which comes out at −5.19 eV, so neither is given as a value.", "Within 1.5 eV of the Fermi level the density of states, per eV and atom and averaged over about 0.1 eV, is highest (0.74) at +1.25 eV. Within 1.5 eV of the Fermi level it is lowest (0.019) at +0.05 eV."]}, "run_times": {"this_property": ["Our DFT code, r²SCAN single point with density of states (12 atoms, 6×6×6 k-mesh, 1,440-point k-mesh for the density of states): 97 s on 16 vCPUs (AMD EPYC)."]}}